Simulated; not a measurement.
{"formula": "Ca2BiGaO6", "space_group": "P2_1/c", "property": "point defect", "of": {"defect": "Sn on Bi's site"}, "method": {"name": "HSE06 supercell at one k-point, with the atoms held where r²SCAN left them after a search in PBEsol, and corrected for its size", "program": "VASP 6.6.1, with our DFT code for the band gap and the permittivities, and pydefect 0.10.1 for the correction"}, "notes": ["Charges from +3 to −1 were calculated, in a supercell of 80 atoms whose images lie 11.0 Å apart. There, at one mean-value k-point, away from Γ, VASP relaxed 17 defect structures with PBEsol, and then, with r²SCAN, the best at each charge that the defect held. A relaxation stops, often at its first step in the second functional, once it is predicted to gain under 4 meV more in the first or 8 meV in the second, and that gain is counted. One that runs out of steps may have up to 50 meV left. The size correction (after Kumagai and Oba) uses a static permittivity of 17 to 24 by axis.", "This Sn has no valence electron left to give once the defect's charge is −1, so at +1 the further holes are on the host's atoms. Only the nearest neighbours are listed, so longer bonds may be left out.", "In such a compound of Bi, HSE06's gap may be too wide as well as too narrow, and the levels' depths err with it.", "The remaining notes are on the crystal's structure and ground state.", "The gap in r²SCAN is typically 20 to 30% too narrow, by our tests."], "caution": "Some of these results are doubtful; see the notes after them.", "structure": {"cell": {"a": 5.487, "b": 5.65, "c": 9.539, "beta": 124.71}, "sites": [["Ca", "4e", 0.2663, 0.0554, 0.7512], ["Bi", "2a", 0, 0, 0], ["Ga", "2d", 0.5, 0, 0.5], ["O", "4e", 0.1553, 0.0369, 0.2575], ["O", "4e", 0.2585, 0.6955, 0.0529], ["O", "4e", 0.3626, 0.2083, 0.0536]], "relaxed_in": "r²SCAN", "starting_structure": "a calculated one from the Alexandria database"}, "values": {"host_band_gap_eV": 2.75, "stable_charges": [1, -1], "further_charges_may_be_stable": true, "transition_levels": [{"charges": "+1/-1", "above_valence_band_eV": 1.07, "below_conduction_band_eV": 1.68}]}, "ground_state": {"method": "r²SCAN", "program": "our DFT code", "energy_above_hull_meV_per_atom": 8, "magnetic_order": "none"}, "notes_on_the_results": {"notes": ["VASP then ran HSE06 on five of the defect's structures and on the perfect cell, with the atoms held. Those are the states that were stable in r²SCAN or might become so, and the hybrid hasn't tested any other charge. The valence-band top is the perfect cell's highest level, moved by r²SCAN's step from its k-point to the true top, and the gap of 2.7 eV is HSE06's by our DFT code. These values leave out spin–orbit coupling, which widens the ground state's gap by 0.02 eV.", "A charge of +2 isn't counted, since in r²SCAN the last carrier at +2 lies on the host, and is repelled by the defect.", "As the Fermi level rises through the gap, the defect's charge seems to go from +2 to +1, then −1. (+2/+1) isn't settled, and came out 0.45 eV above the valence-band top and 2.29 eV below the conduction-band bottom. (+1/−1) lies 1.07 eV above the valence-band top and 1.68 eV below the conduction-band bottom. It takes more than one electron at once (negative U), and there the charge 0 lies 0.34 eV higher.", "Counting from the valence-band top, the study from r²SCAN's energies, in the same gap, has (+2/+1) at 0.68 eV; (+1/0) at 0.93 eV; (0/−1) at 0.96 eV. Not all of that study's levels are settled.", "At a charge of −1, it has 6 O at 2.07 Å, where Bi had 6 O at 2.10 Å. At a charge of +1, it has 6 O at 1.97 to 2.26 Å, where Bi had 6 O at 2.10 Å, and lies 0.3 Å off the site, and one O atom has moved 1.1 Å off its site, and two O have formed a bond of 1.54 Å. At a charge of +2, with one unpaired electron and 65% of the atoms' spin on one O, it has 6 O at 1.95 to 2.30 Å, where Bi had 6 O at 2.10 Å, and lies 0.4 Å off the site, and one O atom has moved 1.2 Å off its site, and two O have formed a bond of 1.49 Å.", "At a charge of +2, HSE06 leaves a force of 0.9 eV/Å, net of any in the perfect cell, on an atom, so that state might gain up to some tenths of an eV by relaxing."], "on_the_method": {"known_error": "Only two deep acceptors' levels were checked, which were 0.06 and 0.13 eV deeper than measured."}}, "run_times": {"this_property": ["Our DFT code, r²SCAN single point (20 atoms, 36 k-points): 17 s on 4 vCPUs (Intel Xeon).", "Our DFT code, HSE06 single point with band energies (20 atoms, 40 k-points, bands at 3 k-points): 2.1 min on 16 vCPUs (Intel Xeon).", "Our DFT code, r²SCAN single point with band energies (20 atoms, 72 k-points, bands at 4 k-points): 31 s on 4 vCPUs (Intel Xeon).", "Our DFT code, r²SCAN DFPT Γ-point phonons, permittivity and Born charges with their ground state (20 atoms, 75 k-points, further k-points of its own for the field's response): 2.8 min on 16 vCPUs (Intel Xeon).", "pydefect, finite-size charge corrections, 26 runs: 2 to 4 s each on 4 vCPUs (AMD EPYC), summing to 65 s.", "Its runs, timed or not, include those on the perfect crystal, and the semilocal search for the defect's structures."]}}